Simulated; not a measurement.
{"subject": "A step of wet etching: the B–O bond of B(OH)₂–OSi(OH)₃, attacked in water by water, with no further water molecules", "context": "The cluster is a free molecule that stands for one site of borosilicate glass, with no lattice to hold it. The etchant is met in rinses and every aqueous bath. Clusters and etchants are crossed systematically, so this needn't be a workable etch, and one step's rate isn't a film's etch rate.", "cluster_smiles": "O[Si](O)(O)[O:2][B:1](O)O", "etchant_smiles": "[OH2:3]", "numbered_atoms": "1 is the centre, 2 leaves it, and 3 or an atom like it attacks. Protons on N, O, S and halogens are free to move, so the names are of the starting forms.", "total_charge": 0, "method": {"search": "A learned potential (OrbMol-v2), with a correction for the solvent that we fitted to DFT, searched at random for the complexes, intermediates and saddles, with protons passing directly or by way of the other molecules. It kept only paths on which the named etchant breaks the named bond, though a water may bind the centre too, and which leave the cluster's other bonds whole. So an attack by another of the molecules, on another bond or on a capping group may be faster. Most of that search ran on a quicker network that we taught to copy the potential, which then refined the lowest. All structures are closed shells, so no path by way of radicals, or of the solid's own electrons and holes, was searched.", "structures_and_vibrations": "B3LYP-D4 in PySCF, in a C-PCM continuum of water with SMD's radii (but at least 2 Å for metals), then converged the lowest candidates, followed each saddle downhill to both its ends by relaxations in short steps, and gave the vibrations, by differences of its forces. Its basis is def2-SVP on H to F, and def2-TZVP on heavier atoms without the main groups' f functions, with diffuse functions on N, chalcogens and halogens. Every structure, vibration and energy here is from DFT or beyond. ", "energies": "Final energies are single points by PySCF, in the def2-TZVPD basis with density fitting, in SMD's continuum of water at 25 °C, with SMD18's radii for Br and I and at least 2 Å for each metal. Elements past Kr have def2's scalar-relativistic core potentials, and there is no other relativity, no spin–orbit coupling and no counterpoise correction. The second continuum is C-PCM, with 1.2 times the van der Waals radii (1.32 Å for H, and at least 2.4 Å for metals) and no surface tensions. The values in a vacuum are on the same structures. There most ions with two or more negative charges don't bind their last electrons, which only the basis holds in. CCSD(T) is a composite estimate of its basis limit in a vacuum, with ωB97M-V's solvation energy added: Hartree–Fock in quadruple zeta, MP2's correlation extrapolated from triple and quadruple zeta (both by PySCF), and Psi4's DLPNO-CCSD(T) less its local MP2 in triple zeta, with its normal cut-offs, but for a tight one on pairs and looser ones on triples. The bases are jun-cc-pV(n+d)Z for H, B to F and Al to Cl, cc-pwCVnZ for the d block, and aug-cc-pwCVnZ less its highest diffuse shell for the heavier p block, with core potentials from Cu on. The d block's outer cores and the heavier p block's d shells are correlated, and other cores are frozen. On 14 small reactions of ours, the local approximation was 0.014 eV (0.6% of their mean size) from canonical CCSD(T) on average, and at most 0.04 eV (3%), and bound every complex a little too weakly.", "charges_and_bond_orders": "Charges, Wiberg's bond orders (both in intrinsic atomic orbitals) and frontier levels are ωB97M-V's in SMD. Atoms are numbered by their lines in that point's own structure, and angles are in degrees.", "free_energies": "A free energy adds to each method's energy the zero-point and thermal terms of a rigid rotor and harmonic oscillator, with Grimme's free-rotor entropy for soft modes, at 1 mol/L. Each state is the lowest arrangement that was found for it, with no symmetry number or entropy of conformers, so values are for one bond. Changes of conformer and of hydrogen bonds, the moves of protons away from an intermediate's centre or within the reactants' and products' complexes, and a metal's uptake of water are all taken to be fast.", "barriers_and_rates": "The barrier is the largest rise in free energy along the path, from the separate reactants, their complex, or any intermediate that is reached before that rise's top. B3LYP-D4, with estimated thermal terms, judges which minima off the path are so reached. But where such a minimum seemed deep enough to raise the barrier, and its way in lay within about 30 kJ/mol of that top, ωB97M-V at 25 °C settles it for all methods. Every method's barrier is along the path that is lowest by ωB97M-V, which needn't be its own lowest. Rates are Eyring's, with no tunnelling or recrossing. The continuum is that of pure water at 25 °C at every temperature, which is a rough stand-in for a hot or concentrated bath, and its own entropy is counted in the energy. Bringing molecules together costs a gas's entropy here, so a barrier from the separate reactants probably grows too fast with temperature, by roughly 15 kJ/mol in 100 K, and these rates give no reliable activation energy."}, "known_errors": "These calculations missed their check against measurements, in every method. On 31 measured rates of molecules in water, ωB97M-V's barriers are 13 kJ/mol (17%) off on average, which is over a hundredfold in rate. It orders 49 of 53 clearly different pairs of molecules' rates rightly, but its differences are about as far off as the measured ones are large. Against 19 etch rates of Si, Ge and their compounds, each taken as one site's barrier, it's 27 kJ/mol (30%) off, and orders only 16 of 21 clear pairs rightly, so it doesn't predict selectivities. Its 22 activation energies are 30 kJ/mol (51%) too low on average. No molecule tested an oxidation, fluoride's attack on Si, or any bond of Si or Ge but Si–O, and nothing tested HfO₂, ZrO₂, a low-k film or any III–V compound but AlN. For four reactions of fluoroborates, ωB97M-V's barriers are 16 kJ/mol (17%) off on average. In our own tests, three new searches in place of the one, with an earlier and less thorough way of following them up, moved 102 barriers by 4 kJ/mol (6%) on average, 13 of them by over 10, and by at most 26. Converging and vibrating the structures again in a triple-zeta basis on every atom moved 21 smaller cases' barriers by 1.2 kJ/mol (1.4%) on average, and by at most 4. The forces leave out the grid's response. Adding it, on a finer grid, moved 34 structures' free energies by 0.3 kJ/mol on average (0.4% of a typical barrier), and by at most 3.", "separate_reactants": {"about": "The zero of every level is the cluster alone at 1 mol/L, and the etchant together with its waters at 55.3 mol/L, each in the continuum.", "cluster": {"centre": "B2", "centre's_charge": 0.99, "centre's_neighbours": [{"atoms": "B2–O4", "group": "O(Si), which leaves", "length_ang": 1.375, "bond_order": 0.94, "charge": -0.89, "hydrogen_bonds_accepted": 0}, {"atoms": "B2–O1", "group": "OH", "length_ang": 1.367, "bond_order": 1.01, "charge": -0.75, "hydrogen_bonds_accepted": 0, "angle_from_the_leaving_atom": 121}, {"atoms": "B2–O3", "group": "OH", "length_ang": 1.369, "bond_order": 1.0, "charge": -0.75, "hydrogen_bonds_accepted": 0, "angle_from_the_leaving_atom": 119}], "highest_filled_eV": -11.565, "lowest_empty_eV": 0.49}, "etchant_with_its_waters": {"molecules": "H₂O", "highest_filled_eV": -11.678}}, "mechanism": "direct: no adduct of the new group was found to lie on the path", "lowest_path_found": [{"point": "the reactants' complex", "molecules": "BSiH₅O₆ + H₂O", "free_energy_at_25_C_kJ_per_mol": {"ωB97M-V": 9.3, "PBE0-D3(BJ)": 5.2, "r²SCAN-D4": 5.5, "LC-ωPBE-D3(BJ)": 10.8, "CCSD(T)": 10.5, "ωB97M-V in C-PCM": 8.0}, "energy_without_thermal_terms_by_ωB97M-V_kJ_per_mol": -23.6, "centre": "B6", "centre's_charge": 0.98, "centre's_neighbours": [{"atoms": "B6–O5", "group": "O(Si), which leaves", "length_ang": 1.373, "bond_order": 0.94, "charge": -0.89, "hydrogen_bonds_accepted": 0}, {"atoms": "B6–O7", "group": "OH", "length_ang": 1.362, "bond_order": 1.03, "charge": -0.76, "hydrogen_bonds_accepted": 0, "angle_from_the_leaving_atom": 125}, {"atoms": "B6–O8", "group": "OH", "length_ang": 1.374, "bond_order": 0.99, "charge": -0.75, "hydrogen_bonds_accepted": 0, "angle_from_the_leaving_atom": 119}]}, {"point": "saddle 1", "what": "Between the two ends of its descents, B6–O9 forms, B6–O5 breaks and H10 moves from O9 to O1.", "unstable_mode_per_cm": "200i", "that_mode_mostly_changes": ["O5–B6"], "free_energy_at_25_C_kJ_per_mol": {"ωB97M-V": 140.3, "PBE0-D3(BJ)": 139.7, "r²SCAN-D4": 133.4, "LC-ωPBE-D3(BJ)": 144.2, "CCSD(T)": 149.3, "ωB97M-V in C-PCM": 151.7}, "energy_without_thermal_terms_by_ωB97M-V_kJ_per_mol": 102.7, "centre": "B6", "centre's_charge": 0.94, "centre's_neighbours": [{"atoms": "B6–O5", "group": "O(Si), which leaves", "length_ang": 2.151, "bond_order": 0.24, "charge": -1.09, "hydrogen_bonds_accepted": 0}, {"atoms": "B6–O7", "group": "OH", "length_ang": 1.386, "bond_order": 0.95, "charge": -0.76, "hydrogen_bonds_accepted": 0, "angle_from_the_leaving_atom": 99}, {"atoms": "B6–O8", "group": "OH", "length_ang": 1.381, "bond_order": 0.97, "charge": -0.76, "hydrogen_bonds_accepted": 0, "angle_from_the_leaving_atom": 98}, {"atoms": "B6–O9", "group": "OH", "length_ang": 1.419, "bond_order": 0.84, "charge": -0.7, "hydrogen_bonds_accepted": 1, "angle_from_the_leaving_atom": 98}], "other_changing_bonds": [{"atoms": "O1–H10", "length_ang": 1.048, "bond_order": 0.6}, {"atoms": "O9–H10", "length_ang": 1.473, "bond_order": 0.2}]}, {"point": "the products' complex", "molecules": "SiH₄O₄ + BH₃O₃", "free_energy_at_25_C_kJ_per_mol": {"ωB97M-V": 8.1, "PBE0-D3(BJ)": 3.5, "r²SCAN-D4": 3.8, "LC-ωPBE-D3(BJ)": 9.5, "CCSD(T)": 9.0, "ωB97M-V in C-PCM": 6.6}, "energy_without_thermal_terms_by_ωB97M-V_kJ_per_mol": -23.0, "centre": "B6", "centre's_charge": 1.0, "centre's_neighbours": [{"atoms": "B6–O5", "group": "OH(Si), which leaves", "length_ang": 3.708, "bond_order": 0, "charge": -0.94, "hydrogen_bonds_accepted": 0}, {"atoms": "B6–O7", "group": "OH", "length_ang": 1.36, "bond_order": 1.03, "charge": -0.77, "hydrogen_bonds_accepted": 0}, {"atoms": "B6–O8", "group": "OH", "length_ang": 1.371, "bond_order": 1.0, "charge": -0.75, "hydrogen_bonds_accepted": 0}, {"atoms": "B6–O9", "group": "OH", "length_ang": 1.382, "bond_order": 0.94, "charge": -0.73, "hydrogen_bonds_accepted": 1}], "imaginary_modes_counted_as_real_per_cm": ["6i"]}], "barrier": {"at_25_C_kJ_per_mol": {"ωB97M-V": 140.3, "PBE0-D3(BJ)": 139.7, "r²SCAN-D4": 133.4, "LC-ωPBE-D3(BJ)": 144.2, "CCSD(T)": 149.3, "ωB97M-V in C-PCM": 151.7}, "range_over_the_methods_kJ_per_mol": 18.3, "that_range_as_percent_of_ωB97M-V's_barrier": 13, "by_ωB97M-V_it_runs": "from the separate reactants to saddle 1", "its_parts_by_ωB97M-V_kJ_per_mol": {"energy_in_a_vacuum": 135.9, "the_continuum": -33.2, "zero_point_energy": 9.0, "thermal_enthalpy": -5.0, "minus_T_times_entropy": 33.6}, "the_same_rise_by_the_structures'_B3LYP-D4_kJ_per_mol": 136.6}, "rates": [{"celsius": 25, "barrier_by_ωB97M-V_kJ_per_mol": 140.3, "log10_of_the_rate_per_second_in_pure_water": {"ωB97M-V": -11.8, "PBE0-D3(BJ)": -11.7, "r²SCAN-D4": -10.6, "LC-ωPBE-D3(BJ)": -12.5, "CCSD(T)": -13.4, "ωB97M-V in C-PCM": -13.8}}, {"celsius": 80, "barrier_by_ωB97M-V_kJ_per_mol": 146.3, "log10_of_the_rate_per_second_in_pure_water": {"ωB97M-V": -8.8, "PBE0-D3(BJ)": -8.7, "r²SCAN-D4": -7.8, "LC-ωPBE-D3(BJ)": -9.3, "CCSD(T)": -10.1, "ωB97M-V in C-PCM": -10.5}}, {"celsius": 160, "barrier_by_ωB97M-V_kJ_per_mol": 154.9, "log10_of_the_rate_per_second_in_pure_water": {"ωB97M-V": -5.7, "PBE0-D3(BJ)": -5.7, "r²SCAN-D4": -4.9, "LC-ωPBE-D3(BJ)": -6.2, "CCSD(T)": -6.8, "ωB97M-V in C-PCM": -7.1}}], "net_reaction": {"about": "That bond's reaction with the neutral reagent, between separate molecules in the continuum with no explicit water, each at 1 mol/L but for water, which is pure. Against eight measured equilibria, ωB97M-V's net reactions are 28 kJ/mol (109%) too favourable for the four in which HF replaces a borate's OH, and 6 (47%) off on average for the rest.", "smiles": "O + OB(O)O[Si](O)(O)O >> OB(O)O + O[Si](O)(O)O", "free_energy_at_25_C_kJ_per_mol": {"ωB97M-V": -10.5, "PBE0-D3(BJ)": -11.5, "r²SCAN-D4": -11.2, "LC-ωPBE-D3(BJ)": -10.7, "CCSD(T)": -9.6, "ωB97M-V in C-PCM": -9.5}, "energy_without_thermal_terms_by_ωB97M-V_kJ_per_mol": 4.2}, "other_saddles_or_held_points": {"about": "These are the structures' own B3LYP-D4 energies, with no thermal terms, above the reactants' complex. None is on the paths above.", "list": [{"between": ["the reactants' complex", "an adduct"], "is_a_saddle": true, "energy_kJ_per_mol": 49.1, "changing_bonds_ang": ["B–O 1.84"]}, {"between": ["the products' complex", "a side reaction's product"], "is_a_saddle": true, "energy_kJ_per_mol": 131.4, "changing_bonds_ang": ["O–H 1.05", "O–B 2.16", "O–H 1.46"]}, {"between": ["the reactants' complex", "an adduct"], "is_a_saddle": true, "energy_kJ_per_mol": 142.3, "changing_bonds_ang": ["O–H 3.82"]}, {"between": ["the reactants' complex", "an adduct"], "is_a_saddle": true, "energy_kJ_per_mol": 142.6, "changing_bonds_ang": ["B–O 1.98"]}, {"between": ["the products' complex", "an adduct"], "is_a_saddle": true, "energy_kJ_per_mol": 150.8, "changing_bonds_ang": ["O–H 1.40", "O–B 1.98", "O–H 1.07"]}, {"between": ["the products' complex", "an adduct"], "is_a_saddle": true, "energy_kJ_per_mol": 155.1, "changing_bonds_ang": ["O–B 2.05"]}]}, "starts_in_the_search": 10020, "series": ["B–OSi(OH)₃, with OH or F on the centre, in which what changes is the number of F groups on the centre", "B(OH)₂ bound to a bridge, in which what changes is the group that leaves", "B(OH)₂–OSi(OH)₃ with each etchant"], "structures_ang": {"the separate cluster": ["O 2.422 1.452 0.560", "B 1.533 0.458 0.258", "O 1.956 -0.838 0.142", "O 0.203 0.745 0.060", "Si -1.135 -0.137 -0.262", "O -1.400 -1.011 1.094", "O -0.992 -1.056 -1.603", "O -2.360 0.864 -0.652", "H 2.009 2.328 0.617", "H 2.907 -0.954 0.293", "H -2.158 -1.614 1.121", "H -0.351 -1.783 -1.606", "H -2.633 1.546 -0.021"], "the reactants' complex": ["O -1.120 -0.140 2.036", "Si -0.187 0.837 1.114", "O 1.380 0.401 1.069", "O -0.274 2.342 1.742", "O -0.875 0.801 -0.357", "B -1.055 0.179 -1.568", "O -0.360 -0.914 -1.990", "O -1.995 0.672 -2.441", "O 1.645 -1.889 -0.365", "H -0.870 -0.283 2.961", "H 1.598 -0.440 0.599", "H 0.330 3.026 1.414", "H 0.332 -1.260 -1.383", "H -2.465 1.442 -2.088", "H 1.450 -2.713 0.111", "H 2.466 -2.061 -0.853"], "saddle 1": ["O -1.120 0.372 1.303", "Si 0.543 -0.250 1.385", "O 0.373 -1.870 1.560", "O 1.073 0.185 2.868", "O 1.170 0.352 0.091", "B -0.112 0.270 -1.634", "O -0.354 -1.094 -1.646", "O 0.709 0.933 -2.525", "O -1.199 1.011 -1.102", "H -1.342 0.683 0.327", "H 0.143 -2.366 0.760", "H 1.321 1.110 3.015", "H 0.387 -1.614 -1.987", "H 1.379 0.366 -2.932", "H -1.880 -0.057 1.735", "H -1.093 1.968 -1.218"], "the products' complex": ["O -0.980 1.105 -0.411", "Si -0.908 1.277 1.228", "O -0.587 2.808 1.697", "O -2.361 1.023 1.932", "O 0.251 0.253 1.716", "B 1.165 -1.562 -1.386", "O 0.451 -0.595 -2.024", "O 1.897 -2.486 -2.086", "O 1.166 -1.628 -0.005", "H -1.649 1.593 -0.916", "H 0.265 3.198 1.451", "H -2.792 0.163 1.818", "H -0.047 0.011 -1.428", "H 1.839 -2.370 -3.047", "H 0.584 -0.447 1.101", "H 1.708 -2.345 0.359"]}, "run_times": ["search by a learned potential (OrbMol-v2) plus a model of solvation, 2 runs (13 to 16 atoms): 172 to 747 s each on 16 vCPUs (AMD EPYC).", "convergence of saddles, with the descents to their ends, by B3LYP-D4 in C-PCM water, in PySCF, 7 runs (16 atoms): 303 to 1,092 s each on 4 vCPUs (AMD EPYC, Intel Xeon).", "relaxation of the lowest candidates by B3LYP-D4 in C-PCM water, in PySCF, 6 runs (3 to 16 atoms): 17 to 310 s each on 4 vCPUs (AMD EPYC, Intel Xeon).", "vibrations by B3LYP-D4 in C-PCM water, in PySCF, 4 runs (13 to 16 atoms): 165 to 257 s each on 16 vCPUs (AMD EPYC, Intel Xeon).", "def2-TZVPD single points in PySCF, in four functionals in SMD water, and in ωB97M-V also in C-PCM and a vacuum, 12 runs (3 to 16 atoms): 18 to 362 s each on 4 vCPUs (AMD EPYC, Intel Xeon).", "search by a learned potential (OrbMol-v2) plus a model of solvation, 3 runs (3 to 9 atoms): 10 to 208 s each on 4 vCPUs (AMD EPYC).", "vibrations by B3LYP-D4 in C-PCM water, in PySCF, 3 runs (3 to 9 atoms): 7 to 62 s each on 4 vCPUs (AMD EPYC)."]}